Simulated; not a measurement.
{"formula": "CoCrWO6", "space_group": "P4_2nm", "property": "lattice thermal conductivity", "of": {"temperature_K": 300}, "method": {"name": "the phonons' Boltzmann equation with three-phonon, four-phonon and isotope scattering but none by spins, and wave-like tunnelling between branches, on forces from r²SCAN+U", "program": "The DFT code, phono3py 4.13 and FourPhonon 1.3, with our own scripts for the force constants", "known_error": "In our test of r²SCAN near 300 K on 44 crystals that are bonded in three dimensions, it lay typically 13% above single crystals' measured values and 50% above polycrystals', and one in ten was off by a factor of 2. None of those was a metal or a magnet, or held hydrogen."}, "notes": ["Cr and W are ordered here on sites with like surroundings, over which a real sample may mix them at random. The conductivity is the ordered model's. Scattering by disorder is left out, so the disordered alloy's may be several times lower, above all where it mixes unlike masses.", "The conductivity is a mean over directions, for the perfect lattice as it is at 0 K, whether or not that survives to this temperature.", "The force constants were fitted to the forces in 78 randomly displaced supercells, with Born charges found by perturbation theory with PBEsol+U, on the crystal as relaxed in that, with a U of 3.32 eV on Co, 2.8 eV on Cr and 6.2 eV on W.", "The strongest bonds set the cubic forces' share, which says little of a loosely held atom.", "The carriers' medians are weighted by the heat that each mode carries, and that of the free path needn't be the product of the other two. These medians follow whichever modes still carry the heat, so more scattering can raise them.", "Branches are counted from the lowest at each wavevector.", "The phonons' mesh has 405 wavevectors, and a listed mode's share of the heat is that of all its equivalent wavevectors together. The modes nearest Γ also stand for the longer waves that the mesh misses, so their shares, and those of the lowest frequencies, depend on the mesh.", "Tunnelling between branches is in the conductivity, and is left out of the shares of the heat and of the medians.", "The grains' walls are taken to scatter every phonon. The values by axis within one grain include tunnelling.", "The heat capacity and the diffusivity too are the vibrations' alone.", "Wavevectors q are in the reciprocal axes of the conventional cell.", "The values leave out spin–orbit coupling.", "The remaining notes are on the crystal's structure and ground state.", "In our tests on oxides, the gap in r²SCAN with a U missed measured ones by 0.5 eV on average, and was about as often too wide as too narrow.", "r²SCAN+U can choose the wrong magnetic order, or give one to a crystal that really has none."], "values": {"conductivity_W_per_m_K": 24, "conductivity_by_axis_W_per_m_K": {"a": 24, "b": 24, "c": 25}, "isotopically_pure_conductivity_W_per_m_K": 24, "conductivity_in_100_nm_grains_W_per_m_K": 11, "conductivity_by_axis_within_one_100_nm_grain_W_per_m_K": {"a": 12, "b": 12, "c": 11}, "frequency_below_which_heat_is_carried_in_100_nm_grains_cm-1": {"50%": 114, "90%": 293}, "percent_of_heat_by_the_lowest_three_branches_in_100_nm_grains": 53, "lattice_thermal_diffusivity_mm2_per_s": 8.3, "isochoric_heat_capacity_MJ_per_m3_K": 2.93, "heat_carriers": {"median_free_path_nm": 130, "median_speed_km_per_s": 3.7, "median_lifetime_ps": 31, "percent_of_heat_capacity_that_carries_half_the_heat": 0.7}, "frequency_below_which_heat_is_carried_cm-1": {"50%": 73, "90%": 220}, "percent_of_heat_by_frequency_cm-1": {"0 to 50": 23, "50 to 100": 42, "100 to 150": 20, "150 to 200": 4, "200 to 250": 4, "250 to 300": 3, "over 300": 4}, "percent_of_heat_by_branch": {"1": 34, "2": 19, "3": 20, "4": 4, "5": 8, "6": 2, "7 to 54": 13}, "modes_that_carry_the_most_heat": [{"branch": 3, "at": "q = (0, 0, 1/5)", "equivalent_wavevectors": 2, "frequency_cm-1": 60, "speed_km_per_s": 7.7, "lifetime_ps": 120, "percent_of_heat": 5.6}, {"branch": 1, "at": "q = (1/9, 0, 1/5)", "equivalent_wavevectors": 8, "frequency_cm-1": 43, "speed_km_per_s": 3.7, "lifetime_ps": 140, "percent_of_heat": 5.6}, {"branch": 3, "at": "q = (1/9, 0, 0)", "equivalent_wavevectors": 4, "frequency_cm-1": 52, "speed_km_per_s": 6.2, "lifetime_ps": 70, "percent_of_heat": 4.9}, {"branch": 3, "at": "q = (1/9, 0, 1/5)", "equivalent_wavevectors": 8, "frequency_cm-1": 80, "speed_km_per_s": 6.9, "lifetime_ps": 32, "percent_of_heat": 4.5}, {"branch": 1, "at": "q = (1/9, 0, 0)", "equivalent_wavevectors": 4, "frequency_cm-1": 34, "speed_km_per_s": 4.1, "lifetime_ps": 120, "percent_of_heat": 3.5}, {"branch": 1, "at": "q = (1/9, 1/9, 1/5)", "equivalent_wavevectors": 8, "frequency_cm-1": 44, "speed_km_per_s": 3.5, "lifetime_ps": 93, "percent_of_heat": 3.1}, {"branch": 1, "at": "q = (2/9, 1/9, 1/5)", "equivalent_wavevectors": 16, "frequency_cm-1": 68, "speed_km_per_s": 4.0, "lifetime_ps": 35, "percent_of_heat": 2.4}, {"branch": 2, "at": "q = (1/9, 0, 1/5)", "equivalent_wavevectors": 8, "frequency_cm-1": 54, "speed_km_per_s": 4.8, "lifetime_ps": 36, "percent_of_heat": 2.4}], "heat_capacity_weighted_anharmonic_linewidth_percent_of_frequency": 0.84, "cubic_forces_at_classical_thermal_displacements_percent_of_harmonic": 14, "four_phonon_percent_of_heat_carrying_phonons_scattering": 3, "tunnelling_percent_of_conductivity": 1}, "structure": {"cell": {"a": 4.535, "c": 8.787}, "sites": [["Co", "2a", 0, 0, 0], ["Cr", "2a", 0, 0, 0.3312], ["W", "2a", 0, 0, 0.6637], ["O", "4c", 0.1922, 0.1922, 0.8307], ["O", "4c", 0.1971, 0.1971, 0.1628], ["O", "4c", 0.2006, 0.2006, 0.5061]], "relaxed_in": "r²SCAN+U (U = 2.3 eV on Co, 1 eV on Cr and 3 eV on W)", "starting_structure": "a calculated one from the Alexandria database"}, "ground_state": {"method": "r²SCAN+U", "program": "dft", "energy_above_hull_meV_per_atom": 50, "magnetic_order": "antiferromagnetic"}, "notes_on_the_results": {"notes": ["The forces are those of the antiferromagnetic state that was calculated, at 0 K. Its spins or orbitals then have less symmetry than the crystal, so the fit averages the force constants over their domains, and misses the harmonic forces by 1.5%. Heat that the spins carry is left out, and so is their scattering of phonons. That scattering would lower the lattice's part, above all where the spins are disordered. In our test at 300 K, MnF₂, MnO and MnTe, and NiO and Fe₂O₃ with a U, came out at 0.7 to 1.4 times their measured conductivities, but Cr₂O₃ at 3.4 times.", "The conductivity would be 3% higher without four-phonon scattering, and unchanged in the relaxation-time approximation.", "Our own correction for the longest sound waves, which phono3py's mesh samples poorly, gives 16% of the conductivity.", "By the fitted force constants, the lowest optical mode at Γ is 97 cm⁻¹, moving the atoms mostly perpendicular to c, with 80% of its kinetic energy on W; and the lowest mode of the waves that double the cell, at Z, is 68 cm⁻¹, moving the atoms mostly perpendicular to c, with 62% of its kinetic energy on W, 16% on O and 12% on Co. A mode can be low because its atoms are heavy, so these shares needn't show which atom is held most loosely.", "A separate calculation of its harmonic spectrum, by frozen waves, found no imaginary mode at its own wavevectors."]}, "run_times": {"this_property": ["Drawing of randomly displaced supercells: 2 s on 4 vCPUs (Intel Xeon).", "r²SCAN+U single point, 82 runs (spin-polarised): from 35 s (54 atoms, 16 k-points) to 6.7 min (90 atoms, 8 k-points) on 16 vCPUs, summing to 2.6 h.", "PBEsol+U single point, 3 runs (18 atoms, spin-polarised): from 28 s (48 k-points) to 89 s (256 k-points) on 4 vCPUs (Intel Xeon), summing to 2.8 min.", "PBEsol+U relaxation (18 atoms, 100 k-points, spin-polarised, 8 steps): 19 s on 16 vCPUs (AMD EPYC).", "PBEsol+U single point with band energies, 2 runs (18 atoms, 192 k-points, spin-polarised): 26 s (bands at 43 k-points) and 40 s (bands at 142 k-points) on 16 vCPUs (Intel Xeon).", "PBEsol+U single point with band energies, 4 runs (18 atoms, 192 k-points, spin-polarised): from 27 s (bands at 16 k-points) to 41 s (bands at 8 k-points) on 4 vCPUs, summing to 2.1 min.", "PBEsol+U DFPT permittivity and Born charges with their ground state (18 atoms, 128 k-points, further k-points of its own for the field's response, spin-polarised): 2.8 min on 16 vCPUs (Intel Xeon).", "phono3py and FourPhonon, phonon Boltzmann transport with three-phonon scattering and randomly sampled four-phonon processes, after a fit of force constants to given forces (18 atoms, 405 three-phonon q-points): 2.7 min on 16 vCPUs (AMD EPYC).", "Together these used 43 vCPU-hours."]}}